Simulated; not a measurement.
{"formula": "Ca3Ni3Zn8", "space_group": "Immm", "property": "Bader charges", "method": {"name": "r²SCAN, with Bader's analysis of the density", "program": "our DFT code", "known_error": "In our tests on over 100 crystals, our DFT code's and VASP's mean charges of an element differed by 0.01 e in the median, and by about 0.3 e at most, in perchlorates, where our DFT code's match a calculation with all the electrons."}, "notes": ["Sites are numbered by element in the order of the structure's list, and are given only where an element's atoms differ by 0.05 e or more.", "A Bader charge is not an oxidation state: in a salt it's usually smaller, and in an alloy it also counts how the atoms share the space.", "Our own script averages the atoms' charges, and gives any maximum of the density on a bond between two like atoms of a non-metal or metalloid to those atoms.", "Electrons between the atoms, as in an electride, count as an atom's unless the density has a maximum there."], "structure": {"cell": {"a": 4.191, "b": 9.26, "c": 12.251}, "sites": [["Ca", "2a", 0, 0, 0], ["Ca", "4i", 0, 0, 0.3179], ["Ni", "2d", 0.5, 0, 0.5], ["Ni", "4h", 0, 0.2002, 0.5], ["Zn", "8l", 0, 0.2845, 0.1117], ["Zn", "8l", 0, 0.3517, 0.3322]], "relaxed_in": "r²SCAN", "starting_structure": "a calculated one from the Alexandria database"}, "values": {"mean_charges_e": {"Ca": 1.36, "Ni": -0.5, "Zn": -0.32}, "charges_of_unlike_sites_e": {"Zn1": -0.27, "Zn2": -0.37}, "mean_basin_volumes_Å3": {"Ca": 13.5, "Ni": 16.1, "Zn": 18.6}}, "ground_state": {"method": "r²SCAN", "program": "our DFT code", "energy_above_hull_meV_per_atom": 66, "magnetic_order": "none"}, "run_times": {"this_property": ["Our DFT code, r²SCAN single point with Bader charges (14 atoms, 400 k-points): 11 s on 16 vCPUs (AMD EPYC)."]}}